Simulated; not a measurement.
{"formula": "K3VO4·7H2O", "space_group": "P2_1", "property": "electric field gradients and quadrupole couplings", "method": {"name": "r²SCAN", "program": "dft", "known_error": "In our tests on 74 crystals, 83 quadrupole couplings of various elements lay typically 10% from the measured ones, and within 25% four times in five, though small ones can be far off."}, "notes": ["The gradients are for atoms at rest. Vzz is the tensor's principal value of largest size. A coupling is the size of eQVzz/h, for the isotope's tabulated quadrupole moment Q (Stone, IAEA, INDC(NDS)-0833, 2021). A site's number counts its element's sites in the structure's order.", "Our tests had no ²H. Where water or a CH₃, NH₃ or NH₄ group turns, a measured coupling is an average, and can be far smaller.", "The remaining notes are on the crystal's structure and ground state.", "In a chromate or an alkali metal's vanadate, the gap in r²SCAN can be too wide, as four were by 15 to 23% in our tests."], "caution": "Some of these results are doubtful; see the notes after them.", "structure": {"cell": {"a": 7.981, "b": 9.445, "c": 8.56, "beta": 109.24}, "sites": [["K", "2a", 0.0193, 0, 0.3188], ["K", "2a", 0.0714, 0.1264, 0.7687], ["K", "2a", 0.3583, 0.5996, 0.1309], ["V", "2a", 0.4725, 0.1462, 0.2482], ["O", "2a", 0.0133, 0.6887, 0.9531], ["O", "2a", 0.0292, 0.7601, 0.533], ["O", "2a", 0.2059, 0.4389, 0.3657], ["O", "2a", 0.2652, 0.8753, 0.9341], ["O", "2a", 0.2789, 0.381, 0.8854], ["O", "2a", 0.291, 0.1757, 0.3093], ["O", "2a", 0.3008, 0.8076, 0.3384], ["O", "2a", 0.3192, 0.0641, 0.6174], ["O", "2a", 0.3786, 0.7848, 0.6846], ["O", "2a", 0.4054, 0.135, 0.0383], ["O", "2a", 0.4309, 0.4894, 0.6712], ["H", "2a", 0.0401, 0.3208, 0.419], ["H", "2a", 0.082, 0.7712, 0.9411], ["H", "2a", 0.1036, 0.1962, 0.1337], ["H", "2a", 0.1561, 0.7724, 0.5988], ["H", "2a", 0.2484, 0.3449, 0.3427], ["H", "2a", 0.2902, 0.4633, 0.4766], ["H", "2a", 0.3169, 0.8443, 0.8499], ["H", "2a", 0.3277, 0.9629, 0.9831], ["H", "2a", 0.3302, 0.103, 0.5149], ["H", "2a", 0.3384, 0.2963, 0.9462], ["H", "2a", 0.3345, 0.7878, 0.4568], ["H", "2a", 0.3474, 0.4101, 0.8135], ["H", "2a", 0.3528, 0.9636, 0.6243], ["H", "2a", 0.396, 0.871, 0.3306]], "relaxed_in": "r²SCAN", "starting_structure": "a guess, made by putting other elements into another crystal's structure, and relaxing or resizing it with learned potentials"}, "values": {"sites": {"K1": {"Vzz_1e21_V_per_m2": 1.73, "asymmetry": 0.89, "isotope": "39K", "quadrupole_coupling_size_MHz": 2.52, "highest_NQR_line_MHz": 1.42}, "K2": {"Vzz_1e21_V_per_m2": 1.31, "asymmetry": 0.92, "isotope": "39K", "quadrupole_coupling_size_MHz": 1.91, "highest_NQR_line_MHz": 1.08}, "K3": {"Vzz_1e21_V_per_m2": 1.66, "asymmetry": 0.72, "isotope": "39K", "quadrupole_coupling_size_MHz": 2.42, "highest_NQR_line_MHz": 1.31}, "V": {"Vzz_1e21_V_per_m2": -0.32, "asymmetry": 0.8, "Vzz_axis": "at 70° to its shortest bond (to O)", "isotope": "51V", "quadrupole_coupling_size_MHz": 0.4, "highest_NQR_line_MHz": 0.08}, "O1": {"Vzz_1e21_V_per_m2": -13.1, "asymmetry": 0.85, "isotope": "17O", "quadrupole_coupling_size_MHz": 8.09, "highest_NQR_line_MHz": 2.19}, "O2": {"Vzz_1e21_V_per_m2": -12.8, "asymmetry": 0.92, "isotope": "17O", "quadrupole_coupling_size_MHz": 7.92, "highest_NQR_line_MHz": 2.12}, "O3": {"Vzz_1e21_V_per_m2": -11.3, "asymmetry": 0.89, "isotope": "17O", "quadrupole_coupling_size_MHz": 6.99, "highest_NQR_line_MHz": 1.88}, "O4": {"Vzz_1e21_V_per_m2": -13.1, "asymmetry": 0.79, "isotope": "17O", "quadrupole_coupling_size_MHz": 8.11, "highest_NQR_line_MHz": 2.22}, "O5": {"Vzz_1e21_V_per_m2": -12.5, "asymmetry": 0.86, "isotope": "17O", "quadrupole_coupling_size_MHz": 7.76, "highest_NQR_line_MHz": 2.1}, "O6": {"Vzz_1e21_V_per_m2": 1.25, "asymmetry": 0.71, "isotope": "17O", "quadrupole_coupling_size_MHz": 0.771, "highest_NQR_line_MHz": 0.214}, "O7": {"Vzz_1e21_V_per_m2": -13.4, "asymmetry": 0.8, "isotope": "17O", "quadrupole_coupling_size_MHz": 8.29, "highest_NQR_line_MHz": 2.26}, "O8": {"Vzz_1e21_V_per_m2": -13.0, "asymmetry": 0.91, "isotope": "17O", "quadrupole_coupling_size_MHz": 8.03, "highest_NQR_line_MHz": 2.15}, "O9": {"Vzz_1e21_V_per_m2": 1.65, "asymmetry": 0.5, "isotope": "17O", "quadrupole_coupling_size_MHz": 1.02, "highest_NQR_line_MHz": 0.294}, "O10": {"Vzz_1e21_V_per_m2": -1.54, "asymmetry": 0.41, "isotope": "17O", "quadrupole_coupling_size_MHz": 0.954, "highest_NQR_line_MHz": 0.278}, "O11": {"Vzz_1e21_V_per_m2": 1.1, "asymmetry": 0.44, "isotope": "17O", "quadrupole_coupling_size_MHz": 0.68, "highest_NQR_line_MHz": 0.197}, "H1": {"Vzz_1e21_V_per_m2": 3.63, "asymmetry": 0.09, "isotope": "2H", "quadrupole_coupling_size_MHz": 0.251, "highest_NQR_line_MHz": 0.194}, "H2": {"Vzz_1e21_V_per_m2": 3.5, "asymmetry": 0.12, "isotope": "2H", "quadrupole_coupling_size_MHz": 0.242, "highest_NQR_line_MHz": 0.189}, "H3": {"Vzz_1e21_V_per_m2": 3.21, "asymmetry": 0.12, "isotope": "2H", "quadrupole_coupling_size_MHz": 0.222, "highest_NQR_line_MHz": 0.173}, "H4": {"Vzz_1e21_V_per_m2": 3.03, "asymmetry": 0.12, "isotope": "2H", "quadrupole_coupling_size_MHz": 0.21, "highest_NQR_line_MHz": 0.164}, "H5": {"Vzz_1e21_V_per_m2": 2.95, "asymmetry": 0.11, "isotope": "2H", "quadrupole_coupling_size_MHz": 0.204, "highest_NQR_line_MHz": 0.159}, "H6": {"Vzz_1e21_V_per_m2": 2.97, "asymmetry": 0.12, "isotope": "2H", "quadrupole_coupling_size_MHz": 0.205, "highest_NQR_line_MHz": 0.16}, "H7": {"Vzz_1e21_V_per_m2": 3.19, "asymmetry": 0.13, "isotope": "2H", "quadrupole_coupling_size_MHz": 0.22, "highest_NQR_line_MHz": 0.173}, "H8": {"Vzz_1e21_V_per_m2": 3.2, "asymmetry": 0.12, "isotope": "2H", "quadrupole_coupling_size_MHz": 0.221, "highest_NQR_line_MHz": 0.172}, "H9": {"Vzz_1e21_V_per_m2": 3.39, "asymmetry": 0.09, "isotope": "2H", "quadrupole_coupling_size_MHz": 0.234, "highest_NQR_line_MHz": 0.181}, "H10": {"Vzz_1e21_V_per_m2": 3.15, "asymmetry": 0.1, "isotope": "2H", "quadrupole_coupling_size_MHz": 0.218, "highest_NQR_line_MHz": 0.169}, "H11": {"Vzz_1e21_V_per_m2": 3.57, "asymmetry": 0.11, "isotope": "2H", "quadrupole_coupling_size_MHz": 0.247, "highest_NQR_line_MHz": 0.192}, "H12": {"Vzz_1e21_V_per_m2": 3.16, "asymmetry": 0.13, "isotope": "2H", "quadrupole_coupling_size_MHz": 0.219, "highest_NQR_line_MHz": 0.171}, "H13": {"Vzz_1e21_V_per_m2": 3.35, "asymmetry": 0.1, "isotope": "2H", "quadrupole_coupling_size_MHz": 0.232, "highest_NQR_line_MHz": 0.18}, "H14": {"Vzz_1e21_V_per_m2": 3.24, "asymmetry": 0.13, "isotope": "2H", "quadrupole_coupling_size_MHz": 0.224, "highest_NQR_line_MHz": 0.175}}}, "ground_state": {"method": "r²SCAN", "program": "dft", "energy_above_hull_meV_per_atom": 0, "magnetic_order": "none"}, "notes_on_the_results": {"notes": ["By Löwdin's projections, V's d orbitals hold 3.29 electrons, and dxy + dx²−y² − (dxz + dyz)/2 − dz² is −0.01, with z along the axis of Vzz. These counts move charge from anions to cations, so they compare only between sites with like neighbours, and to about 0.03 electron. A positive imbalance makes Vzz more positive, but uneven p orbitals, which aren't counted, often outweigh it.", "Where the asymmetry is near 1, Vzz's sign and axis say little."]}, "run_times": {"this_property": ["r²SCAN single point with electric field gradients (58 atoms, 72 k-points): 31 s on 16 vCPUs (Intel Xeon).", "r²SCAN single point (58 atoms, 72 k-points): 53 s on 16 vCPUs (Intel Xeon).", "Together these used 22 vCPU-minutes."]}}